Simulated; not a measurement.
{"case": "B in place of Si at the interface of C49-TiSi₂(010) on Si(001)", "method": "The results below are calculated by density functional theory, and not measured. Each follows the name of its functional. The learned potential PET-MAD relaxed 260 starting structures. From its lowest, undistorted sites and displacements of the best, r²SCAN in our DFT code (PAW, 500 eV, Gaussian smearing of 0.1 eV) relaxed 26 to 0.02 eV/Å on a shifted 3×3 k-mesh, and gave the listed sites' values on 6×6. The slab has a dipole correction. Its two ends are held, at the distance that PET-MAD's relaxation or else the clean cell gave, unless r²SCAN's stress across it was over 0.3 GPa and so reset that. HSE06, also in our DFT code, ran on the whole cell at r²SCAN's structures. Its value is its difference from r²SCAN on 4×4, added to r²SCAN's. Taking that on 3×3 instead moves the energies and shifts that are given by up to 0.04 eV. For 5 of HSE06's sites our DFT code warned that a state with a gap or unpaired electrons might lie lower, which wasn't pursued. Band edges are the bulk crystal's in the same functional, placed in the cell by the potential at its atoms. For the lower density, only each region's lowest site, and any undistorted rival of a distorted one, were relaxed again by r²SCAN in a wider cell, with spin where they had it and values on 3×3. The meshes leave a change of under about 0.03 eV between the densities unresolved. A site has spin only where a moment is given. Nothing has spin–orbit coupling.", "check_against_measurements": "This method failed its check against measurements: r²SCAN missed 14 segregation and partition energies at silicides and germanides by 0.46 eV (root mean square), against 0.28 eV for guessing zero, though nearly all of those rest on one study each and about half weren't at equilibrium. Its shifts at the lowest site missed 22 measured changes in the effective barrier, mostly at unknown densities of dopant, by 0.26 eV, against 0.29 eV for guessing no change, and had the right sign for only 11 of the 15 that were 0.1 eV or more. No measurement tested the segregation energy from the semiconductor's interior, which site is lowest, the barriers themselves, or any value in HSE06 or at the lower density.", "numerical_checks": "In 24 cases at contacts, r²SCAN single points in VASP came within 0.08 eV of our DFT code's for one segregation energy each and any shift, and a finer k-mesh moved those by up to 0.04 eV. A longer search found no lower site for that energy but for a form of Se in Si that only a dense sheet can take. A slab thinner by a fifth moved four dopants' energies at one contact by up to 0.07 eV from the semiconductor's interior and 0.13 eV from the metal's.", "limits": "This is one ordered interface at 0 K, with one dopant atom in each cell. It has no steps, dislocations, vacancies, clusters or second phases, which can dominate a real sample, and nothing tests whether so much of the dopant would dissolve.", "interface": "Calculated figures here are r²SCAN's, unless another method is named. C49-TiSi₂ (space group Cmcm, with a = 3.53, b = 13.52 and c = 3.57 Å before straining) is laid with its (010) face on Si(001), and its [0 0 1] direction along the semiconductor's [1 3 0]. The semiconductor has r²SCAN's own lattice, and the contact is strained to fit it, by −3.4% along that direction and −2.4% across it. That leaves it under a mean compression of 8.3 GPa, which a relaxed film lacks. That stress raises a dopant's energy inside the contact by about 0.26 eV for each 5 Å³ that it adds, and does the opposite for one that shrinks the crystal. This orientation was picked because it fits a small cell, and needn't be the one in which a real film grows. The Si ends in a plane of 4 Si, with 1 bond between those atoms. The next plane has 5 Si, and the one over it 5 Ti. The bonds from the semiconductor to the contact, up to 1.2 times the sum of the covalent radii, are 6 Si–Si of 2.36 to 2.56 Å and 4 Si–Ti of 2.67 to 2.79 Å. The slab has 29 Å of the semiconductor under 17 Å of the contact. The contact's far face is held on the strained crystal's sites, and is bare. Hydrogen closes every bond of the semiconductor's far face. The learned potential PET-MAD searched over where each crystal ends and how the two lie, with single atoms of Ti and Si added or removed, and r²SCAN relaxed 10 of its lowest structures. The lowest of those was taken. Short anneals with that potential then found no lower arrangement of the same atoms, and in r²SCAN another is only 0.10 eV higher. The search may have missed a lower structure, and kept only abrupt ones, so any mixing or further reaction of the two crystals is left out. The structure wasn't compared with a measured one.", "definitions": "The segregation energy is that of the cell with B on the lowest site found at the interface, less that with it on the lowest found in one side's interior, both in place of Si. It is negative where the dopant prefers the interface, which reaches from about 3.9 Å under the boundary to 4.7 Å over it. The boundary is the height at which Si, below, meets C49-TiSi₂. The energies in sites count from that lowest site at the interface. Every cell is neutral and has one dopant, so in an interior too the dopants form a sheet. Its carriers can pass to the other side, 1 to 2 nm away, so that reference isn't a bulk crystal's at a set Fermi level. The shift is the doped cell's barrier for electrons less the clean cell's, from the electrostatic potential at the deep atoms of each side, so that it includes any band bending in the first 1 to 2 nm. The barrier for holes changes by as much the other way. A barrier lies between the Fermi level and a band edge of bulk Si, and is negative where the Fermi level is in that band. B was also tried in place of Ti or as an interstitial, with DFT only where the potential put that near the lowest. Sites that replace different atoms are compared at the chemical potentials that the crystals Si and TiSi₂ set.", "warnings": ["Some of these results are doubtful; see the notes after them."], "dopant_density_in_1e14_per_cm2": 1.69, "segregation_energy_eV": {"from the interior of Si": {"r2SCAN": -0.58, "HSE06": -0.66}, "from the interior of C49-TiSi₂": {"r2SCAN": 0.46, "HSE06": 0.52}}, "electron_barrier_shift_eV": {"r2SCAN": 0.32, "HSE06": 0.42}, "lowest_site_at_the_interface": {"relaxed_in": "r2SCAN", "place": "the second atomic layer of Si", "sort": "in place of Si", "height_over_the_boundary_A": -2.4, "neighbours": "4 Si at 2.03 to 2.07 Å", "replaces_atom": 80, "largest_move_of_another_atom_A": 0.7}, "partition_energy_eV": {"inside C49-TiSi₂ less inside Si": {"r2SCAN": -1.04, "HSE06": -1.18}}, "barriers_eV": {"r2SCAN": {"clean": {"for electrons": 0.4, "for holes": 0.38}, "doped": {"for electrons": 0.72, "for holes": 0.06}}, "HSE06": {"clean": {"for electrons": 0.53, "for holes": 0.62}, "doped": {"for electrons": 0.95, "for holes": 0.2}}}, "at_a_lower_density_in_r2SCAN": {"dopant_density_in_1e14_per_cm2": 0.84, "segregation_energy_eV": {"from the interior of Si": -0.47, "from the interior of C49-TiSi₂": 0.44}, "electron_barrier_shift_eV": 0.27, "neighbours_at_the_interface": "4 Si at 2.05 to 2.08 Å"}, "over_all_sorts_of_site_in_r2SCAN": {"lowest_sort": {"at the interface": "as an interstitial", "inside Si": "in place of Si", "inside C49-TiSi₂": "in place of Si"}, "segregation_energy_eV": {"from the interior of Si": -1.51, "from the interior of C49-TiSi₂": -0.46}, "electron_barrier_shift_eV": 0.14}, "sites": [{"relaxed_in": "r2SCAN", "place": "the interior of Si", "sort": "in place of Si", "height_over_the_boundary_A": -15.8, "neighbours": "4 Si at 2.09 Å", "replaces_atom": 43, "counts_as_the_interface": false, "energy_eV": {"r2SCAN": 0.58, "HSE06": 0.66}, "raises_the_upper_ends_levels_against_the_lowers_by_eV": {"r2SCAN": -0.46}}, {"relaxed_in": "r2SCAN", "place": "the sixth atomic layer of Si", "sort": "in place of Si", "height_over_the_boundary_A": -7.7, "neighbours": "4 Si at 2.09 to 2.10 Å", "replaces_atom": 58, "counts_as_the_interface": false, "energy_eV": {"r2SCAN": 0.44}, "raises_the_upper_ends_levels_against_the_lowers_by_eV": {"r2SCAN": -0.4}}, {"relaxed_in": "r2SCAN", "place": "the third atomic layer of Si", "sort": "in place of Si", "height_over_the_boundary_A": -3.7, "neighbours": "4 Si at 2.06 to 2.10 Å", "replaces_atom": 79, "counts_as_the_interface": true, "energy_eV": {"r2SCAN": 0.11, "HSE06": 0.05}, "electron_barrier_shift_eV": {"r2SCAN": 0.42, "HSE06": 0.63}}, {"relaxed_in": "r2SCAN", "place": "the second atomic layer of Si", "sort": "in place of Si", "height_over_the_boundary_A": -2.4, "neighbours": "4 Si at 2.03 to 2.07 Å", "replaces_atom": 80, "largest_move_of_another_atom_A": 0.7, "counts_as_the_interface": true, "energy_eV": {"r2SCAN": 0.0, "HSE06": 0.0}, "electron_barrier_shift_eV": {"r2SCAN": 0.32, "HSE06": 0.42}}, {"relaxed_in": "r2SCAN", "place": "the second atomic layer of Si", "sort": "in place of Si", "height_over_the_boundary_A": -2.2, "neighbours": "4 Si at 2.08 to 2.11 Å", "replaces_atom": 80, "counts_as_the_interface": true, "energy_eV": {"r2SCAN": 0.14}, "electron_barrier_shift_eV": {"r2SCAN": 0.3}}, {"relaxed_in": "r2SCAN", "place": "the first atomic layer of Si", "sort": "in place of Si", "height_over_the_boundary_A": -0.7, "neighbours": "4 Si at 2.07 to 2.15 Å and 1 Ti at 2.52 Å", "replaces_atom": 81, "counts_as_the_interface": true, "energy_eV": {"r2SCAN": 0.13}, "electron_barrier_shift_eV": {"r2SCAN": 0.14}}, {"relaxed_in": "r2SCAN", "place": "the interface", "sort": "as an interstitial", "height_over_the_boundary_A": 0.1, "neighbours": "4 Si at 2.04 to 2.09 Å and 2 Ti at 2.42 Å", "counts_as_the_interface": true, "energy_eV": {"r2SCAN": -0.92, "HSE06": -0.98}, "electron_barrier_shift_eV": {"r2SCAN": 0.14, "HSE06": 0.2}}, {"relaxed_in": "r2SCAN", "place": "the interior of C49-TiSi₂", "sort": "in place of Si", "height_over_the_boundary_A": 7.7, "neighbours": "2 Si at 2.05 Å and 6 Ti at 2.51 to 2.58 Å", "replaces_atom": 134, "counts_as_the_interface": false, "energy_eV": {"r2SCAN": -0.46, "HSE06": -0.52}}], "change_in_an_electrons_potential_energy": {"about": "In r²SCAN, with the dopant on that lowest site: the median over the other atoms in slices of 4 Å, against the deep atoms of Si.", "height_over_the_boundary_A": [-29, -26, -23, -19, -14, -10, -6, -2, 2, 7, 10, 14, 17], "eV": [0.0, 0.0, 0.0, 0.0, 0.0, 0.01, 0.02, -0.08, -0.26, -0.31, -0.32, -0.32, -0.32]}, "structures": {"about": "Cartesian positions in Å, both relaxed in r²SCAN. The doped one has the lowest site at the interface, and began from PET-MAD's relaxed structure. Atoms count from 1.", "cell": [[7.6993, 0.0, 0.0], [0.0, 7.6993, 0.0], [0.0, 0.0, 61.1547]], "boundary_z": 37.22, "held_atoms": [1, 2, 9, 10, 17, 18, 25, 26, 33, 34, 35, 36, 37, 38, 39, 40, 141, 143, 144, 149, 151, 152, 157, 159, 160, 165, 167, 168, 173, 175, 176], "clean": ["Si 3.557 3.854 7.873", "Si 3.905 5.779 9.159", "Si 5.825 1.930 10.520", "Si 5.788 3.855 11.880", "Si 0.014 0.005 13.240", "Si 0.016 1.930 14.601", "Si 1.941 5.780 15.962", "Si 1.941 0.005 17.323", "Si 3.558 0.004 7.873", "Si 3.905 1.929 9.159", "Si 5.825 5.779 10.520", "Si 5.788 0.005 11.880", "Si 0.014 3.855 13.240", "Si 0.016 5.780 14.601", "Si 1.941 1.930 15.962", "Si 1.941 3.856 17.323", "Si 7.406 3.855 7.877", "Si 0.056 5.780 9.162", "Si 1.976 1.930 10.520", "Si 1.939 3.855 11.880", "Si 3.864 0.005 13.241", "Si 3.866 1.930 14.602", "Si 5.791 5.780 15.963", "Si 5.791 0.006 17.325", "Si 7.405 0.005 7.877", "Si 0.055 1.930 9.162", "Si 1.977 5.780 10.520", "Si 1.939 0.005 11.880", "Si 3.864 3.855 13.241", "Si 3.866 5.780 14.602", "Si 5.791 1.930 15.963", "Si 5.791 3.855 17.325", "H 2.084 3.853 7.670", "H 4.124 3.854 6.500", "H 2.085 0.004 7.669", "H 4.125 0.004 6.500", "H 0.270 3.855 6.503", "H 5.932 3.857 7.678", "H 5.931 0.006 7.679", "H 0.269 0.005 6.503", "Si 3.865 3.856 18.685", "Si 3.865 5.781 20.047", "Si 5.790 1.931 21.404", "Si 5.790 3.855 22.765", "Si 0.012 0.007 24.131", "Si 0.013 1.932 25.493", "Si 1.941 5.781 26.832", "Si 1.935 7.697 28.195", "Si 3.852 3.857 29.578", "Si 3.865 0.006 18.685", "Si 3.864 1.931 20.046", "Si 5.791 5.781 21.406", "Si 5.791 0.008 22.765", "Si 0.011 3.855 24.130", "Si 0.007 5.780 25.491", "Si 1.941 1.932 26.847", "Si 1.947 3.865 28.195", "Si 3.840 0.003 29.572", "Si 0.017 3.856 18.685", "Si 0.017 5.780 20.047", "Si 1.941 1.931 21.411", "Si 1.941 3.857 22.774", "Si 3.871 0.007 24.130", "Si 3.869 1.931 25.493", "Si 5.791 5.781 26.871", "Si 5.788 0.012 28.233", "Si 0.042 3.861 29.572", "Si 0.017 0.006 18.685", "Si 0.018 1.931 20.046", "Si 1.941 5.781 21.410", "Si 1.941 0.006 22.774", "Si 3.869 3.856 24.131", "Si 3.875 5.782 25.491", "Si 5.791 1.931 26.862", "Si 5.794 3.851 28.233", "Si 0.031 0.006 29.578", "Si 3.858 5.783 30.941", "Si 5.791 1.932 32.186", "Si 5.746 3.801 33.576", "Si 7.690 7.697 35.047", "Si 0.005 1.911 36.420", "Si 3.450 6.584 38.231", "Si 3.818 1.926 30.931", "Si 5.791 5.782 32.290", "Si 5.836 0.063 33.577", "Si 7.598 3.819 35.003", "Si 7.041 5.776 36.259", "Si 1.941 1.935 37.767", "Si 0.025 5.780 30.941", "Si 1.941 1.932 32.390", "Si 1.907 3.900 33.739", "Si 3.984 0.047 35.004", "Si 3.878 1.955 36.421", "Si 6.501 0.504 38.177", "Si 0.065 1.937 30.931", "Si 1.941 5.782 32.319", "Si 1.975 7.664 33.739", "Si 3.892 3.867 35.048", "Si 4.540 5.789 36.260", "Si 5.080 3.367 38.178", "Ti 1.166 7.320 38.961", "Ti 6.557 0.385 42.940", "Si 1.170 7.319 43.556", "Si 7.329 6.559 40.881", "Si 0.401 1.165 40.927", "Ti 4.208 1.212 38.957", "Ti 1.941 1.936 42.971", "Si 4.256 1.167 43.559", "Si 2.696 0.401 40.921", "Si 3.481 2.706 40.927", "Ti 2.716 4.250 38.961", "Ti 0.389 5.016 42.934", "Si 2.711 4.252 43.556", "Si 1.185 3.470 40.921", "Si 1.941 5.785 40.912", "Ti 7.373 2.658 38.957", "Ti 5.024 3.486 42.940", "Si 7.325 2.704 43.559", "Si 5.790 1.936 40.916", "Si 6.557 4.242 40.883", "Ti 5.791 5.785 38.748", "Ti 3.493 6.555 42.934", "Si 5.790 5.785 43.573", "Si 4.252 5.012 40.881", "Si 5.024 7.328 40.883", "Si 0.433 4.986 38.231", "Ti 2.710 0.396 45.803", "Si 0.400 1.162 45.160", "Ti 5.790 1.936 45.805", "Si 3.481 2.709 45.160", "Ti 4.252 5.016 45.806", "Si 1.941 5.785 45.165", "Ti 1.171 3.476 45.803", "Si 6.561 4.243 45.169", "Ti 7.329 6.555 45.806", "Si 5.020 7.327 45.169", "Ti 0.401 1.166 49.816", "Si 2.710 0.396 50.507", "Si 1.171 7.326 47.814", "Si 1.941 1.936 47.817", "Ti 4.250 1.166 52.649", "Si 1.941 1.936 52.151", "Si 2.711 0.397 54.654", "Si 3.480 2.706 54.655", "Ti 3.481 2.706 49.816", "Si 5.790 1.936 50.507", "Si 4.251 1.166 47.815", "Si 5.020 3.476 47.819", "Ti 7.330 2.706 52.649", "Si 5.020 3.476 52.151", "Si 5.790 1.936 54.654", "Si 6.560 4.246 54.655", "Ti 1.941 5.786 49.816", "Si 4.250 5.016 50.507", "Si 2.710 4.246 47.814", "Si 3.480 6.557 47.819", "Ti 5.790 5.786 52.649", "Si 3.481 6.556 52.150", "Si 4.250 5.016 54.654", "Si 5.020 7.326 54.655", "Ti 6.560 4.246 49.818", "Si 1.171 3.476 50.507", "Si 7.330 2.706 47.815", "Si 0.401 5.015 47.819", "Ti 2.710 4.246 52.649", "Si 0.401 5.016 52.150", "Si 1.171 3.476 54.654", "Si 1.941 5.786 54.655", "Ti 5.021 7.326 49.818", "Si 7.330 6.556 50.507", "Si 5.790 5.786 47.816", "Si 6.561 0.396 47.819", "Ti 1.171 7.326 52.649", "Si 6.560 0.396 52.151", "Si 7.330 6.556 54.654", "Si 0.401 1.166 54.655"], "doped": ["Si 3.557 3.854 8.122", "Si 3.905 5.779 9.408", "Si 5.829 1.930 10.770", "Si 5.809 3.854 12.131", "Si 0.039 0.005 13.492", "Si 0.054 1.929 14.854", "Si 1.983 5.780 16.216", "Si 1.996 0.005 17.578", "Si 3.558 0.004 8.122", "Si 3.905 1.929 9.408", "Si 5.829 5.779 10.770", "Si 5.809 0.005 12.131", "Si 0.039 3.854 13.492", "Si 0.054 5.779 14.854", "Si 1.983 1.930 16.216", "Si 1.996 3.855 17.577", "Si 7.406 3.855 8.127", "Si 0.056 5.780 9.411", "Si 1.981 1.930 10.770", "Si 1.960 3.854 12.131", "Si 3.889 0.005 13.492", "Si 3.904 1.930 14.854", "Si 5.832 5.780 16.217", "Si 5.845 0.005 17.579", "Si 7.405 0.005 8.127", "Si 0.055 1.930 9.411", "Si 1.981 5.779 10.770", "Si 1.960 0.005 12.131", "Si 3.889 3.855 13.493", "Si 3.904 5.779 14.854", "Si 5.832 1.930 16.217", "Si 5.845 3.854 17.579", "H 2.084 3.853 7.919", "H 4.124 3.854 6.749", "H 2.085 0.004 7.918", "H 4.125 0.004 6.750", "H 0.270 3.855 6.753", "H 5.932 3.857 7.927", "H 5.931 0.006 7.928", "H 0.269 0.005 6.752", "Si 3.924 3.855 18.941", "Si 3.937 5.779 20.305", "Si 5.869 1.931 21.663", "Si 5.882 3.854 23.027", "Si 0.106 0.005 24.393", "Si 0.120 1.927 25.760", "Si 2.063 5.789 27.101", "Si 2.078 7.704 28.478", "Si 3.973 3.851 29.859", "Si 3.924 0.005 18.942", "Si 3.936 1.930 20.305", "Si 5.868 5.779 21.664", "Si 5.882 0.006 23.022", "Si 0.108 3.855 24.398", "Si 0.118 5.781 25.761", "Si 2.058 1.928 27.112", "Si 2.077 3.866 28.453", "Si 3.991 0.007 29.871", "Si 0.076 3.855 18.938", "Si 0.088 5.778 20.301", "Si 2.015 1.930 21.667", "Si 2.028 3.854 23.031", "Si 3.961 0.005 24.379", "Si 3.972 1.925 25.744", "Si 5.892 5.777 27.126", "Si 5.908 0.003 28.492", "Si 0.152 3.854 29.789", "Si 0.076 0.005 18.940", "Si 0.089 1.931 20.301", "Si 2.015 5.778 21.666", "Si 2.026 0.003 23.028", "Si 3.961 3.853 24.387", "Si 3.979 5.783 25.742", "Si 5.892 1.921 27.116", "Si 5.893 3.842 28.480", "Si 0.156 -0.001 29.831", "Si 3.998 5.773 31.232", "Si 5.986 1.985 32.492", "Si 6.028 3.870 33.923", "B 7.771 7.684 35.027", "Si 0.153 1.562 36.306", "Si 3.414 6.613 38.226", "Si 3.981 1.935 31.244", "Si 5.955 5.811 32.562", "Si 6.079 0.093 33.843", "Si 7.898 3.785 35.429", "Si 6.975 6.490 36.480", "Si 1.946 1.893 37.850", "Si 0.149 5.753 31.168", "Si 2.047 1.877 32.626", "Si 2.074 3.844 33.966", "Si 4.007 0.025 35.046", "Si 3.916 1.859 36.525", "Si 6.301 0.640 37.890", "Si 0.196 1.949 31.155", "Si 2.047 5.747 32.559", "Si 1.856 7.609 33.973", "Si 4.081 3.826 35.232", "Si 4.580 5.827 36.340", "Si 5.027 3.439 38.315", "Ti 1.089 7.284 38.878", "Ti 6.527 0.395 42.945", "Si 1.135 7.326 43.555", "Si 7.289 6.564 40.859", "Si 0.356 1.160 40.887", "Ti 4.166 1.222 39.017", "Ti 1.896 1.937 42.956", "Si 4.217 1.173 43.548", "Si 2.641 0.391 40.919", "Si 3.426 2.724 40.935", "Ti 2.642 4.265 38.939", "Ti 0.355 5.027 42.937", "Si 2.673 4.254 43.544", "Si 1.126 3.474 40.896", "Si 1.884 5.785 40.887", "Ti 7.339 2.675 38.933", "Ti 4.986 3.493 42.938", "Si 7.290 2.712 43.549", "Si 5.751 1.959 40.922", "Si 6.520 4.262 40.880", "Ti 5.757 5.836 38.818", "Ti 3.445 6.562 42.932", "Si 5.753 5.793 43.556", "Si 4.205 5.033 40.871", "Si 4.981 7.338 40.904", "Si 0.426 4.817 37.639", "Ti 2.683 0.401 45.801", "Si 0.369 1.171 45.156", "Ti 5.762 1.943 45.801", "Si 3.450 2.713 45.152", "Ti 4.224 5.020 45.802", "Si 1.913 5.790 45.159", "Ti 1.143 3.480 45.800", "Si 6.531 4.253 45.159", "Ti 7.303 6.560 45.804", "Si 4.991 7.334 45.158", "Ti 0.388 1.169 49.815", "Si 2.701 0.397 50.503", "Si 1.151 7.328 47.810", "Si 1.921 1.939 47.814", "Ti 4.250 1.166 52.649", "Si 1.939 1.938 52.146", "Si 2.711 0.397 54.654", "Si 3.480 2.706 54.655", "Ti 3.468 2.708 49.814", "Si 5.780 1.936 50.504", "Si 4.231 1.170 47.810", "Si 5.000 3.480 47.815", "Ti 7.330 2.706 52.649", "Si 5.018 3.477 52.146", "Si 5.790 1.936 54.654", "Si 6.560 4.246 54.655", "Ti 1.928 5.787 49.814", "Si 4.240 5.017 50.504", "Si 2.691 4.249 47.811", "Si 3.461 6.560 47.815", "Ti 5.790 5.786 52.649", "Si 3.478 6.557 52.147", "Si 4.250 5.016 54.654", "Si 5.020 7.326 54.655", "Ti 6.548 4.247 49.816", "Si 1.161 3.477 50.503", "Si 7.310 2.710 47.812", "Si 0.381 5.019 47.814", "Ti 2.710 4.246 52.649", "Si 0.399 5.017 52.145", "Si 1.171 3.476 54.654", "Si 1.941 5.786 54.655", "Ti 5.008 7.327 49.815", "Si 7.320 6.557 50.503", "Si 5.770 5.789 47.811", "Si 6.541 0.400 47.815", "Ti 1.171 7.326 52.649", "Si 6.558 0.398 52.148", "Si 7.330 6.556 54.654", "Si 0.401 1.166 54.655"]}, "notes_on_the_results": {"warnings": ["At the interface r²SCAN puts B 0.92 eV lower as an interstitial, so the main values aren't those of its lowest site.", "On some of the other sites r²SCAN's Fermi level reaches a band edge, which limits their shifts.", "In r²SCAN the fit leaves C49-TiSi₂ under a mean pressure of 8.3 GPa, which can move a misfitting dopant's energy there by tenths of an eV from a relaxed film's.", "At the interface, the lowest site is a distorted one only at the higher density, and the lower density's values take an undistorted one.", "In r²SCAN a site about halfway to the interior of Si differs from the like site there by −0.14 eV, so that reference depends on its depth or its neighbours."]}, "run_times": ["r²SCAN relaxation in our DFT code, 37 runs (176 to 352 atoms): 179 to 1,060 s each on 16 vCPUs (AMD EPYC).", "search of the dopant's sites with the learned potential PET-MAD (176 atoms): 685 s on 16 vCPUs (Intel Xeon).", "r²SCAN single point in our DFT code, 26 runs (2 to 352 atoms): 3 to 587 s each on 16 vCPUs (AMD EPYC, Intel Xeon).", "HSE06 single point in our DFT code, 6 runs (176 to 177 atoms): 293 to 773 s each on 60 vCPUs (AMD EPYC, Intel Xeon).", "HSE06 single point in our DFT code, 6 runs (176 to 177 atoms): 294 to 376 s each on 32 vCPUs (AMD EPYC).", "HSE06 single point in our DFT code (2 atoms): 7 s on 16 vCPUs (AMD EPYC).", "r²SCAN single point in our DFT code, 4 runs (352 atoms): 270 to 410 s each on 32 vCPUs (AMD EPYC).", "r²SCAN band edges of a bulk crystal in our DFT code, 2 runs (2 atoms): 5 s each on 16 vCPUs (AMD EPYC).", "HSE06 band edges of a bulk crystal in our DFT code (2 atoms): 7 s on 16 vCPUs (AMD EPYC)."]}